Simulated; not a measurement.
{"material": "Ru(0001) on Mo-ended SrMoO₃(001) (cubic perovskite structure)", "family": "metal films on metallic oxides", "design": {"metal": "Ru(0001)", "substrate": "SrMoO3(001):Mo"}, "interface": "Ru(0001) on Mo-ended SrMoO₃(001) (cubic perovskite structure)", "metal_structure": "hcp", "model": "A clean film on a clean face, at 0 K. It is strained to a common cell with at least six of its atoms to a layer, and never to a smaller one or a multiple of that, even where the two lattices match, so it usually meets the face at many different sites. The work of adhesion is the work to part them, or twice the metal's surface energy if that is less. The contact angle follows from it by the Young–Dupré equation.", "method": "r²SCAN+rVV10 with PAW at 450 eV, in the DFT code. The learned potential PET-MAD searched for the face's reconstruction and the film's placing, and DFT relaxed the lowest that it found, with the ceramic's lower half held and the film's outer layers rigid. There is no dipole correction. Each material's crystal and surface energy, and an insulator's band edges, were calculated once beforehand, and aren't among this design's timed runs.", "check_against_measurements": {"summary": "No measurement of wetting was found for these crystals, so the values are unchecked. On insulating oxides and halides, the same method's changes were 0.73 J/m² off, against 0.84 for predicting none.", "properties": {}}, "warnings": ["This face's ending names its highest atoms, or an ionic crystal's highest cation, which needn't make up its whole outer plane."], "caution": "Some of these results are doubtful; see the notes after them.", "work_of_adhesion_J_per_m2": 3.0, "work_to_part_J_per_m2": 3.0, "work_to_part_before_sides_relax_J_per_m2": 4.82, "work_to_part_by_PET_MAD_J_per_m2": 2.22, "given_back_as_sides_relax_J_per_m2": {"film": 0.2, "ceramic": 1.62}, "contact_angle_degrees": 94, "metal_surface_energy_J_per_m2": 3.24, "ceramic_surface_energy_mean_of_both_faces_J_per_m2": 1.56, "first_layer_above_highest_ceramic_atom_angstrom": 2.12, "first_layer_to_nearest_ceramic_atom": {"Ru–Sr": {"least_angstrom": 4.3, "mean_angstrom": 4.5, "film_atoms": 12, "film_atoms_near_the_least": 10, "near_means_within_angstrom": 0.35}, "Ru–O": {"least_angstrom": 2.13, "mean_angstrom": 2.81, "film_atoms": 12, "film_atoms_near_the_least": 4, "near_means_within_angstrom": 0.35}, "Ru–Mo": {"least_angstrom": 2.21, "mean_angstrom": 2.65, "film_atoms": 12, "film_atoms_near_the_least": 3, "near_means_within_angstrom": 0.35}}, "in_the_top_angstrom_of_a_cell_of_the_bare_face": "2 O and 1 Mo", "area_angstrom2": 78.4, "film_principal_strains": [0.039, -0.0002], "angle_as_laid_between_film_shortest_in_plane_bond_and_face_shortest_repeat_degrees": 14.0, "k_mesh": [5, 2, 1], "crystals": ["SrMoO₃ is indexed in Pm-3m, with a = 3.961 Å, as DFT relaxed it. It started from the Materials Project's entry mp-18747, which PET-MAD relaxed first."], "structure_relaxed_by_PET_MAD": {"cell_angstrom": [[3.961, 3.961, 0.0], [-7.922, 11.883, 0.0], [0.0, 0.0, 29.663]], "elements": ["Sr", "Sr", "Sr", "Sr", "Sr", "O", "O", "O", "O", "O", "Mo", "Mo", "Mo", "Mo", "Mo", "O", "O", "O", "O", "O", "O", "O", "O", "O", "O", "Sr", "Sr", "Sr", "Sr", "Sr", "O", "O", "O", "O", "O", "Mo", "Mo", "Mo", "Mo", "Mo", "O", "O", "O", "O", "O", "O", "O", "O", "O", "O", "Sr", "Sr", "Sr", "Sr", "Sr", "O", "O", "O", "O", "O", "Mo", "Mo", "Mo", "Mo", "Mo", "O", "O", "O", "O", "O", "O", "O", "O", "O", "O", "Ru", "Ru", "Ru", "Ru", "Ru", "Ru", "Ru", "Ru", "Ru", "Ru", "Ru", "Ru", "Ru", "Ru", "Ru", "Ru", "Ru", "Ru", "Ru", "Ru", "Ru", "Ru", "Ru", "Ru", "Ru", "Ru", "Ru", "Ru", "Ru", "Ru", "Ru", "Ru", "Ru", "Ru", "Ru", "Ru", "Ru", "Ru", "Ru", "Ru", "Ru", "Ru", "Ru", "Ru", "Ru", "Ru", "Ru", "Ru"], "positions_angstrom": [[-1.969, 9.906, 5.728], [-5.93, 9.906, 5.728], [-5.93, 13.867, 5.728], [1.992, 5.946, 5.728], [-1.969, 5.946, 5.728], [-3.965, 7.921, 5.5], [-3.965, 11.882, 5.5], [3.957, 3.96, 5.5], [-0.004, 3.96, 5.5], [-0.004, 7.921, 5.5], [-3.961, 7.923, 7.504], [-3.962, 11.884, 7.504], [-0.0, 0.001, 7.504], [-0.0, 3.962, 7.504], [-0.0, 7.923, 7.504], [-1.981, 7.923, 7.519], [-1.981, 11.884, 7.519], [-5.942, 11.884, 7.519], [1.98, 3.962, 7.519], [-1.981, 3.962, 7.519], [-3.961, 9.903, 7.52], [-3.961, 13.864, 7.52], [0.0, 1.981, 7.52], [0.0, 5.942, 7.52], [-3.961, 5.942, 7.52], [-1.98, 9.902, 9.514], [-5.941, 9.902, 9.514], [1.98, 1.98, 9.514], [1.98, 5.941, 9.514], [-1.98, 5.941, 9.514], [-3.961, 7.922, 9.514], [-3.961, 11.883, 9.514], [0.0, 0.0, 9.514], [-0.0, 3.961, 9.514], [-0.0, 7.922, 9.514], [-3.949, 7.911, 11.476], [-3.961, 11.884, 11.499], [-0.013, 0.013, 11.476], [0.001, 3.961, 11.502], [-0.002, 7.925, 11.498], [-1.975, 7.918, 11.383], [-1.972, 11.883, 11.444], [-5.948, 11.888, 11.453], [1.976, 3.969, 11.381], [-1.98, 3.963, 11.521], [-3.956, 9.895, 11.447], [-3.962, 13.871, 11.448], [-0.002, 1.986, 11.382], [0.002, 5.942, 11.52], [-3.952, 5.937, 11.378], [-1.979, 9.906, 13.612], [-5.944, 9.902, 13.564], [-5.953, 13.877, 13.594], [2.016, 5.905, 13.59], [-2.02, 5.98, 13.589], [-3.854, 7.805, 13.379], [-3.952, 11.886, 13.39], [-8.046, 12.003, 13.382], [0.148, 3.816, 13.457], [-0.146, 8.073, 13.452], [-4.024, 7.993, 15.696], [-3.973, 11.903, 15.682], [-7.854, 11.824, 15.693], [-0.053, 4.02, 15.642], [0.062, 7.865, 15.612], [-1.981, 7.889, 15.569], [-1.965, 11.868, 15.164], [-5.967, 11.917, 15.14], [1.978, 4.014, 15.583], [-1.979, 3.963, 15.077], [-3.944, 9.891, 15.157], [-3.998, 13.892, 15.144], [-0.041, 1.988, 15.583], [0.001, 5.945, 15.075], [-3.922, 5.946, 15.569], [-6.289, 26.1, 17.893], [-8.27, 24.124, 17.9], [-5.551, 23.426, 17.666], [-7.575, 21.399, 17.664], [-4.92, 20.773, 17.836], [-2.28, 20.116, 17.688], [-6.946, 18.837, 17.856], [-4.265, 18.131, 17.689], [-1.576, 17.426, 17.841], [-3.554, 15.443, 17.888], [-8.832, 26.74, 17.878], [-10.889, 24.683, 17.876], [-7.742, 25.613, 19.958], [-9.76, 23.596, 19.957], [-7.084, 22.938, 19.92], [-5.098, 24.914, 19.841], [-6.456, 20.332, 19.885], [-3.8, 19.656, 19.864], [-4.478, 22.311, 19.886], [-5.756, 17.65, 19.859], [-3.138, 17.056, 19.902], [-1.202, 18.994, 19.9], [-10.38, 26.234, 19.976], [-8.434, 28.25, 19.933], [-6.233, 26.048, 22.035], [-8.214, 24.067, 22.035], [-5.573, 23.407, 22.035], [-7.553, 21.427, 22.035], [-4.913, 20.767, 22.035], [-2.272, 20.106, 22.035], [-6.893, 18.786, 22.035], [-4.253, 18.126, 22.035], [-1.612, 17.466, 22.035], [-3.592, 15.485, 22.035], [-8.874, 26.708, 22.035], [-10.854, 24.728, 22.035], [-7.773, 25.608, 24.163], [-9.754, 23.627, 24.163], [-7.113, 22.967, 24.163], [-5.133, 24.948, 24.163], [-6.453, 20.326, 24.163], [-3.812, 19.666, 24.163], [-4.473, 22.307, 24.163], [-5.793, 17.686, 24.163], [-3.152, 17.026, 24.163], [-1.172, 19.006, 24.163], [-10.414, 26.268, 24.163], [-8.434, 28.248, 24.163]]}, "structure_relaxed_by_DFT": {"cell_angstrom": [[3.961, 3.961, 0.0], [-7.922, 11.883, 0.0], [0.0, 0.0, 29.663]], "elements": ["Sr", "Sr", "Sr", "Sr", "Sr", "O", "O", "O", "O", "O", "Mo", "Mo", "Mo", "Mo", "Mo", "O", "O", "O", "O", "O", "O", "O", "O", "O", "O", "Sr", "Sr", "Sr", "Sr", "Sr", "O", "O", "O", "O", "O", "Mo", "Mo", "Mo", "Mo", "Mo", "O", "O", "O", "O", "O", "O", "O", "O", "O", "O", "Sr", "Sr", "Sr", "Sr", "Sr", "O", "O", "O", "O", "O", "Mo", "Mo", "Mo", "Mo", "Mo", "O", "O", "O", "O", "O", "O", "O", "O", "O", "O", "Ru", "Ru", "Ru", "Ru", "Ru", "Ru", "Ru", "Ru", "Ru", "Ru", "Ru", "Ru", "Ru", "Ru", "Ru", "Ru", "Ru", "Ru", "Ru", "Ru", "Ru", "Ru", "Ru", "Ru", "Ru", "Ru", "Ru", "Ru", "Ru", "Ru", "Ru", "Ru", "Ru", "Ru", "Ru", "Ru", "Ru", "Ru", "Ru", "Ru", "Ru", "Ru", "Ru", "Ru", "Ru", "Ru", "Ru", "Ru"], "positions_angstrom": [[-1.969, 9.906, 5.728], [-5.93, 9.906, 5.728], [-5.93, 13.867, 5.728], [1.992, 5.946, 5.728], [-1.969, 5.946, 5.728], [-3.965, 7.921, 5.5], [-3.965, 11.882, 5.5], [3.957, 3.96, 5.5], [-0.004, 3.96, 5.5], [-0.004, 7.921, 5.5], [-3.961, 7.923, 7.504], [-3.962, 11.884, 7.504], [-0.0, 0.001, 7.504], [-0.0, 3.962, 7.504], [-0.0, 7.923, 7.504], [-1.981, 7.923, 7.519], [-1.981, 11.884, 7.519], [-5.942, 11.884, 7.519], [1.98, 3.962, 7.519], [-1.981, 3.962, 7.519], [-3.961, 9.903, 7.52], [-3.961, 13.864, 7.52], [0.0, 1.981, 7.52], [0.0, 5.942, 7.52], [-3.961, 5.942, 7.52], [-1.98, 9.902, 9.514], [-5.941, 9.902, 9.514], [1.98, 1.98, 9.514], [1.98, 5.941, 9.514], [-1.98, 5.941, 9.514], [-3.961, 7.922, 9.514], [-3.961, 11.883, 9.514], [0.0, 0.0, 9.514], [0.0, 3.961, 9.514], [0.0, 7.922, 9.514], [-3.948, 7.909, 11.462], [-3.959, 11.881, 11.492], [-0.011, 0.01, 11.463], [0.005, 3.956, 11.489], [-0.001, 7.923, 11.483], [-1.972, 7.916, 11.351], [-1.968, 11.878, 11.45], [-5.951, 11.886, 11.457], [1.975, 3.963, 11.352], [-1.978, 3.959, 11.514], [-3.957, 9.89, 11.45], [-3.964, 13.872, 11.457], [-0.003, 1.986, 11.355], [0.002, 5.939, 11.514], [-3.955, 5.933, 11.352], [-1.956, 9.879, 13.604], [-5.937, 9.897, 13.544], [-5.959, 13.882, 13.591], [2.023, 5.9, 13.625], [-2.012, 5.973, 13.618], [-3.81, 7.771, 13.342], [-3.952, 11.875, 13.368], [-8.075, 12.034, 13.348], [0.151, 3.812, 13.414], [-0.138, 8.06, 13.405], [-4.053, 8.015, 15.679], [-3.958, 11.879, 15.638], [-7.814, 11.776, 15.68], [-0.061, 4.024, 15.685], [0.072, 7.851, 15.638], [-1.97, 7.873, 15.582], [-1.952, 11.862, 15.105], [-5.964, 11.906, 15.096], [1.974, 4.003, 15.63], [-1.974, 3.955, 15.085], [-3.94, 9.875, 15.102], [-3.984, 13.885, 15.097], [-0.04, 1.988, 15.63], [0.006, 5.936, 15.083], [-3.908, 5.932, 15.583], [-6.293, 26.101, 17.87], [-8.298, 24.145, 17.853], [-5.567, 23.414, 17.669], [-7.564, 21.417, 17.671], [-4.957, 20.806, 17.832], [-2.259, 20.138, 17.726], [-6.961, 18.846, 17.886], [-4.288, 18.106, 17.728], [-1.597, 17.448, 17.859], [-3.565, 15.446, 17.857], [-8.818, 26.773, 17.868], [-10.925, 24.666, 17.868], [-7.751, 25.605, 19.952], [-9.755, 23.599, 19.952], [-7.102, 22.953, 19.918], [-5.115, 24.924, 19.84], [-6.452, 20.332, 19.9], [-3.818, 19.667, 19.863], [-4.484, 22.301, 19.901], [-5.778, 17.666, 19.873], [-3.153, 17.039, 19.912], [-1.192, 19.002, 19.912], [-10.392, 26.241, 19.976], [-8.451, 28.261, 19.923], [-6.239, 26.05, 21.993], [-8.22, 24.07, 21.993], [-5.579, 23.41, 21.993], [-7.559, 21.429, 21.993], [-4.919, 20.769, 21.993], [-2.278, 20.109, 21.993], [-6.899, 18.789, 21.993], [-4.259, 18.129, 21.993], [-1.618, 17.468, 21.993], [-3.598, 15.488, 21.993], [-8.88, 26.711, 21.993], [-10.86, 24.73, 21.993], [-7.779, 25.61, 24.12], [-9.76, 23.63, 24.12], [-7.119, 22.97, 24.12], [-5.139, 24.95, 24.12], [-6.459, 20.329, 24.12], [-3.818, 19.669, 24.12], [-4.479, 22.31, 24.12], [-5.799, 17.688, 24.12], [-3.158, 17.028, 24.12], [-1.178, 19.009, 24.12], [-10.42, 26.27, 24.12], [-8.44, 28.251, 24.12]]}, "notes_on_the_results": {"known_limit": "There is no Hubbard U, and no spin unless the metal is a magnet, so the oxide's metal ions at the cut face may be poorly described. ", "warnings": ["The ceramic's top, from which the height is taken, is at its highest Mo, and 0.28 Å above the bare face's. Of the atoms in its outer 1 Å, 5 of 5 Mo have risen by 0.29 to 0.34 Å, 4 of 10 O have risen by 0.18 to 0.24 Å and 6 of 10 O have sunk by 0.29 to 0.32 Å."]}, "run_times": ["search of a film's placings with PET-MAD (123 atoms): 113 s on 16 vCPUs (AMD EPYC).", "r²SCAN+rVV10 relaxation of a slab, 6 runs (48 to 123 atoms): 57 to 1,580 s each on 16 vCPUs (AMD EPYC, Intel Xeon)."]}